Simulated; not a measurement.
{"material": "amorphous Si₈₇O₇C₆ at 2.470 g/cm³", "family": "covalent amorphous films", "design": {"base": "Si", "second": "C", "second_percent": 6, "third": "O", "third_percent": 7, "fourth": null, "fourth_percent": 0, "packing": 104}, "nominal_atomic_percent": {"C": 6.0, "O": 7.0, "Si": 87.0}, "method": "One cell of this glass, which learned potentials quenched from the melt and DFT then relaxed. One cell's values scatter about the glass's. Springs hindered gas molecules from forming while it was hot, and O from bonding to C or H. The density is an input. So fast a quench leaves far more dangling bonds than a real film has, and the composition may really crystallise or unmix. VASP then calculated the cells in r²SCAN+rVV10 at one k-point, without spin. A cell counts as relaxed if no force is over 0.15 eV/Å. A learned potential proposes how the ions follow a strain or a field, and directions in which it slides are pinned. That can leave one cell's modulus a fifth too high. The moduli are Voigt's averages, an upper bound. Neighbours are counted within 0.4 Å of the sum of their covalent radii but not across four-membered rings, and their means are over the atoms other than hydrogen. The mean bond length averages each kind of bond's median, and leaves out bonds to hydrogen. The formation energy is from the elements' crystals and molecules, whose runs had their own cutoff and k-meshes, with no correction. The electrons' responses are plain r²SCAN's. The spectrum is of independent electrons on a finer mesh, with the empty bands raised by HSE06's shift. The index is at 633 nm, from ε∞ in a finite field, with that spectrum's dispersion. A defect's absorption can pull a cell's index below √ε∞.", "check_against_measurements": {"summary": "Against measurements on deposited films, at their measured densities, this method's mean error, and its root-mean-square error in a change, were: Young's modulus 15% high and 31% (9 cases, and 4 with no value); index 31% high and 76% (10 cases, and 7 with no value); dielectric constant κ 4% low and 23% (13 cases, and 1 with no value). Over amorphous materials of all sorts, they were 1% high and 2% for 50 bond lengths, and 1% high and 13% for 53 coordination numbers. The index did no better than predicting no change. No formation energy or thermal conductivity was compared.", "properties": {"Young's modulus": {"bar": "missed, with an error in a change of 31%, against a bar of 22% and 143% for predicting no change", "least_change_taken_as_resolved": "37%"}, "dielectric constant κ": {"bar": "missed, with an error in a change of 23%, against a bar of 15% and 40% for predicting no change", "least_change_taken_as_resolved": "27%"}, "mean bond length": {"bar": "missed, with an error in a change of 2.7% among films, against a bar of 2% and 22% for predicting no change", "least_change_taken_as_resolved": "4%"}, "mean coordination number": {"bar": "missed, with an error in a change of 13% (15% among films), against a bar of 10% and 69% for predicting no change", "least_change_taken_as_resolved": "17%"}}, "failed": {"refractive index": "an error in a change of 76%, against a bar of 3.5% and 18% for predicting no change"}}, "doubts": ["Its gap in r²SCAN is under 0.25 eV on the spectrum's finer mesh, and defect levels often inflate such a cell's ε∞, which here is 17.5."], "atoms_in_the_cell": {"C": 6, "O": 7, "Si": 87}, "density_g_per_cm3": 2.47, "youngs_modulus_gpa": 118.535, "mean_coordination": 3.84, "mean_bond_length_angstrom": 2.237, "formation_energy_ev_per_atom": -0.011, "pressure_gpa": 2.845, "bulk_modulus_gpa": 81.151, "shear_modulus_gpa": 47.167, "electronic_dielectric_constant": 17.523, "hse06_gap_between_levels_at_gamma_ev": 0.506, "failures": [], "structure_from_the_learned_potential": {"cubic_cell_side_angstrom": 12.088, "positions_angstrom": {"C": [[8.137, 5.563, 11.416], [7.671, 3.894, 6.444], [6.182, 6.409, 9.501], [3.429, 5.208, 8.42], [9.313, 5.688, 8.863], [8.263, 8.558, 10.303]], "O": [[6.855, 8.384, 6.314], [9.31, 7.563, 6.303], [8.827, 9.953, 7.158], [6.246, 10.816, 5.924], [8.595, 9.389, 4.584], [4.671, 8.949, 4.818], [4.562, 9.324, 7.308]], "Si": [[2.086, 2.013, 1.836], [10.02, 3.906, 3.142], [9.279, 4.748, 7.151], [11.12, 0.472, 3.99], [6.149, 11.609, 10.365], [8.047, 6.827, 9.834], [9.804, 6.292, 5.37], [3.991, 2.226, 10.18], [2.991, 10.483, 11.55], [9.801, 11.223, 7.499], [3.985, 11.838, 3.707], [0.645, 1.328, 6.996], [7.677, 1.237, 10.762], [10.948, 6.663, 1.132], [11.523, 9.535, 11.179], [9.213, 9.45, 11.571], [9.705, 2.659, 1.227], [0.649, 0.207, 2.148], [11.13, 6.122, 9.126], [6.944, 1.418, 4.27], [2.74, 2.233, 6.193], [0.292, 4.028, 8.985], [6.249, 3.39, 7.635], [3.632, 8.847, 8.557], [11.335, 8.302, 2.759], [0.913, 5.094, 6.128], [2.645, 10.923, 9.269], [0.995, 3.795, 0.83], [8.322, 0.929, 7.752], [8.404, 2.23, 5.851], [2.627, 4.905, 11.727], [4.431, 0.279, 8.986], [6.693, 4.731, 4.937], [8.397, 8.857, 6.086], [11.59, 2.097, 10.036], [8.413, 5.569, 3.456], [11.739, 7.234, 11.101], [9.345, 2.254, 9.372], [9.576, 11.786, 11.128], [10.684, 0.544, 0.922], [5.554, 3.23, 1.441], [4.738, 11.827, 0.137], [1.015, 10.41, 0.642], [11.04, 11.024, 9.451], [3.31, 2.065, 3.885], [9.514, 11.625, 2.616], [5.494, 0.103, 5.409], [9.371, 9.426, 3.14], [11.098, 3.566, 11.695], [3.546, 7.728, 5.042], [6.377, 5.126, 10.911], [11.605, 11.58, 6.012], [1.899, 6.927, 10.952], [7.405, 0.34, 2.328], [1.347, 8.427, 5.932], [5.255, 5.498, 8.139], [4.853, 5.921, 5.868], [1.636, 10.696, 6.206], [2.759, 7.212, 2.962], [10.475, 2.514, 4.863], [5.541, 11.068, 2.12], [9.296, 4.488, 10.369], [4.593, 7.27, 1.54], [4.804, 5.215, 0.507], [5.131, 7.911, 10.038], [4.805, 1.515, 7.075], [1.903, 10.876, 3.893], [11.927, 7.114, 4.629], [3.591, 8.221, 11.76], [1.403, 9.074, 2.496], [6.07, 9.035, 1.173], [6.244, 2.988, 9.927], [11.92, 4.969, 2.369], [1.41, 5.52, 3.87], [0.502, 6.954, 7.498], [5.45, 3.094, 3.746], [2.453, 6.811, 8.688], [3.939, 1.855, 0.411], [8.64, 6.267, 1.026], [5.586, 9.365, 6.09], [0.76, 0.343, 9.126], [7.509, 2.104, 0.829], [6.696, 9.36, 10.749], [8.255, 8.51, 1.39], [2.612, 4.016, 9.578], [11.461, 3.447, 6.789], [3.086, 4.542, 6.663]]}}, "structure_relaxed_by_dft": {"cubic_cell_side_angstrom": 12.088, "positions_angstrom": {"C": [[8.127, 5.549, 11.429], [7.67, 3.884, 6.431], [6.161, 6.418, 9.509], [3.405, 5.225, 8.417], [9.294, 5.668, 8.862], [8.242, 8.567, 10.323]], "O": [[6.865, 8.375, 6.352], [9.365, 7.574, 6.27], [8.859, 9.93, 7.193], [6.238, 10.809, 5.95], [8.573, 9.416, 4.618], [4.719, 8.924, 4.774], [4.493, 9.316, 7.238]], "Si": [[2.087, 2.025, 1.818], [10.07, 3.903, 3.154], [9.258, 4.756, 7.136], [11.146, 0.39, 3.982], [6.158, 11.615, 10.352], [8.031, 6.834, 9.864], [9.826, 6.276, 5.355], [3.97, 2.237, 10.2], [3.014, 10.518, 11.55], [9.788, 11.238, 7.498], [3.99, 11.849, 3.711], [0.633, 1.361, 6.982], [7.638, 1.265, 10.807], [10.936, 6.673, 1.136], [11.523, 9.548, 11.176], [9.219, 9.451, 11.58], [9.718, 2.665, 1.247], [0.655, 0.206, 2.082], [11.102, 6.136, 9.1], [6.946, 1.419, 4.279], [2.726, 2.258, 6.168], [0.267, 4.01, 9.029], [6.255, 3.379, 7.639], [3.592, 8.853, 8.518], [11.325, 8.308, 2.764], [0.903, 5.099, 6.113], [2.676, 10.938, 9.266], [0.98, 3.815, 0.836], [8.272, 0.916, 7.758], [8.421, 2.201, 5.863], [2.611, 4.927, 11.733], [4.439, 0.313, 8.989], [6.708, 4.733, 4.916], [8.409, 8.846, 6.115], [11.58, 2.058, 10.063], [8.444, 5.55, 3.46], [11.71, 7.228, 11.095], [9.334, 2.218, 9.393], [9.605, 11.766, 11.118], [10.652, 0.54, 0.939], [5.569, 3.264, 1.466], [4.753, 11.872, 0.138], [1.039, 10.369, 0.651], [11.062, 11.04, 9.432], [3.298, 2.083, 3.874], [9.491, 11.601, 2.621], [5.505, 0.102, 5.434], [9.355, 9.412, 3.18], [11.086, 3.582, 11.692], [3.586, 7.703, 5.019], [6.347, 5.136, 10.923], [11.627, 11.595, 6.04], [1.88, 6.946, 10.937], [7.404, 0.362, 2.336], [1.367, 8.379, 5.874], [5.251, 5.503, 8.135], [4.882, 5.922, 5.867], [1.625, 10.645, 6.262], [2.776, 7.205, 2.951], [10.518, 2.452, 4.833], [5.542, 11.09, 2.119], [9.277, 4.472, 10.388], [4.579, 7.315, 1.49], [4.788, 5.232, 0.519], [5.112, 7.948, 9.995], [4.798, 1.543, 7.067], [1.919, 10.852, 3.929], [11.966, 7.007, 4.562], [3.574, 8.244, 11.719], [1.403, 9.055, 2.524], [6.11, 9.065, 1.155], [6.235, 3.005, 9.935], [11.947, 5.018, 2.39], [1.541, 5.398, 3.851], [0.458, 6.953, 7.468], [5.444, 3.096, 3.76], [2.41, 6.833, 8.66], [3.964, 1.895, 0.426], [8.638, 6.246, 1.056], [5.59, 9.345, 6.082], [0.799, 0.346, 9.114], [7.516, 2.135, 0.852], [6.657, 9.372, 10.791], [8.277, 8.504, 1.41], [2.607, 4.02, 9.575], [11.417, 3.467, 6.795], [3.076, 4.572, 6.645]]}}, "run_times": ["melt and quenches on learned NEPs in LAMMPS, and an anneal on PET-MAD-S 1.6, 6 runs (100 atoms): 2,539 to 5,620 s each on 4 vCPUs (AMD EPYC, Intel Xeon).", "r²SCAN+rVV10 relaxation in VASP, 6 runs (100 atoms): 649 to 1,998 s each on 16 vCPUs (AMD EPYC).", "r²SCAN response to a field in VASP, 3 runs (100 atoms): 2,168 to 2,847 s each on 16 vCPUs (AMD EPYC, Intel Xeon).", "r²SCAN+rVV10 force constants in VASP, 3 runs (100 atoms): 930 to 2,437 s each on 16 vCPUs (AMD EPYC, Intel Xeon).", "r²SCAN+rVV10 elastic constants in VASP, 6 runs (100 atoms): 1,059 to 2,644 s each on 16 vCPUs (AMD EPYC, Intel Xeon).", "HSE06 levels in VASP, 4 runs (100 atoms): 94 to 214 s each on 16 vCPUs (AMD EPYC).", "r²SCAN optical spectrum in VASP, 4 runs (100 atoms): 751 to 921 s each on 16 vCPUs (AMD EPYC, Intel Xeon).", "r²SCAN response to a field in VASP, with no result: 257 s on 16 vCPUs (AMD EPYC)."]}